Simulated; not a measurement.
{"series": "N in place of O, in a stack of amorphous Al₂O₃ between TiN(001) electrodes, by its depth", "what_changes": "its depth", "about": "These values are gathered from the members' own records, and the series may have further members that aren't given here. A pair of members is compared in the methods that have both. The methods disagree on it if two put it in opposite orders, each by more than any stated margin, and it's otherwise too close to tell if one is within that margin. Signs are counted likewise. A percentage is null where the mean size is within the margin. Agreement between methods doesn't show that they're right.", "quantities": [{"quantity": "the formation energy at the electrode's Fermi level, with atoms from their elements, in eV", "methods_and_checks": ["Plane-wave PAW DFT, with waves that fade out about a cutoff of 510 eV and end at 561, a shifted 2×2×1 k-mesh and 0.2 eV of Gaussian smearing, extrapolated to none. The meta-GGA r²SCAN relaxed all the atoms, and so did the screened hybrid HSE06 for a defect that was put over 3.5 Å into the oxide. The other values, with the meta-GGA LAK's and the GGA PBEsol's, are single points on r²SCAN's structures. Each functional's last run had a search for lower electronic states, and a free spin unless a note says otherwise. A hybrid gives the oxide the widest gap of these, and is the least suited to the metal. Against 10 measured barriers for electrons, in stacks with stoichiometric interfaces, HSE06 was 1.34 eV off on average (42% of their size), mostly too low. That failed our check, as it did no better between like cases than predicting no change. Against 8 measured barriers for electrons, in stacks with oxidised interfaces, HSE06 was 0.80 eV off on average (25% of their size), mostly too low. That failed our check, as it did no better between like cases than predicting no change. A defect's shift of the barrier had the measured sign in 9 of 9 cases in HSE06, as a median over sites, though 7 of those medians were under 0.1 eV. No formation energy or size of a shift was checked. The members also differ in their sites' own bonding. The cell is neutral, so any charge on the defect comes from the electrodes, whose Fermi level sets it. Every value is for this cell's 8.6 × 10¹³ defects per cm², with no correction to a lone defect. Inside the oxide that density favours smaller charges, lowers a positive defect's levels and raises a negative one's. No value has vibrations or temperature. In r²SCAN this glass's bands lie about 0.6 eV lower in its middle than near its faces, which a charged defect feels, and which the given edges average out. "], "members": [{"member": "2.1 Å from the electrode's outer plane at interface 1, where O237 had three Al and one Ti", "note": "In r²SCAN the bonding also changed over 5 Å from the defect (Al174–O274), which is particular to this model, and the bands' shifts include that dipole. So the bands' shifts may include about that much of the stack's own rearrangement.", "HSE06": 2.72, "LAK": 2.75, "r²SCAN": 2.81, "PBEsol": 2.84}, {"member": "8.1 Å from the electrode's outer plane at interface 1, in the amorphous Al₂O₃, where O254 had three Al", "note": "Its charge state is −1 in HSE06, LAK and r²SCAN. In HSE06 and r²SCAN the bonding also changed over 5 Å from the defect (Al174–O274), which is particular to this model, and the bands' shifts include that dipole. So the bands' shifts may include about that much of the stack's own rearrangement.", "HSE06": 2.4, "LAK": 2.38, "r²SCAN": 2.43}], "agreement": {"margin": 0.05, "all methods": {"on_each_member's_sign": {"agree": 2, "disagree": 0}, "on_each_pair's_order": {"agree": 1, "disagree": 0}}, "LAK against HSE06": {"on_each_member's_sign": {"agree": 2, "disagree": 0}, "on_each_pair's_order": {"agree": 1, "disagree": 0}, "mean_difference": 0.005, "mean_absolute_difference_as_percent_of_the_mean_size": 1.0, "mean_absolute_difference_in_changes_between_members_as_percent_of_their_mean_size": 15.6}, "r²SCAN against HSE06": {"on_each_member's_sign": {"agree": 2, "disagree": 0}, "on_each_pair's_order": {"agree": 1, "disagree": 0}, "mean_difference": 0.06, "mean_absolute_difference_as_percent_of_the_mean_size": 2.3, "mean_absolute_difference_in_changes_between_members_as_percent_of_their_mean_size": 18.7}}}]}